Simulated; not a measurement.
{"formula": "PdS2Cl6", "space_group": "P-1", "property": "effective masses", "method": {"name": "r²SCAN+rVV10 without spin–orbit coupling or phonons, as the bare bands' conductivity masses, averaged over each edge's carriers at 300 K", "program": "The DFT code and BoltzTraP2 26.3.1"}, "notes": ["A carrier's mass is the harmonic mean over directions.", "The distance to the next band is the least at one k-point, among the states within 0.1 eV of the edge.", "Coordinates of k are in the reciprocal axes of the conventional cell."], "caution": "Some of these results are doubtful; see the notes after them.", "structure": {"cell": {"a": 4.2, "b": 6.851, "c": 8.141, "alpha": 104.19, "beta": 98.56, "gamma": 92.92}, "sites": [["Pd", "1a", 0, 0, 0], ["S", "2i", 0.3184, 0.2354, 0.2194], ["Cl", "2i", 0.0907, 0.4904, 0.2154], ["Cl", "2i", 0.2529, 0.1934, 0.45], ["Cl", "2i", 0.3058, 0.1473, 0.8395]], "relaxed_in": "r²SCAN+rVV10", "starting_structure": "a measured one from the Crystallography Open Database"}, "values": {"electron_mass_mₑ": 1.9, "electron_masses_by_direction_mₑ": {"at 8° from c": 0.86, "at 25° from [110]": 2.7, "at 26° from [1−10]": 15}, "electron_density_of_states_mass_mₑ": 5.4, "effective_density_of_conduction_states_at_300_K_per_cm3": 3.1e+20, "conduction_bottom_at": "near k = (−0.02, 0.11, 0.01)", "distance_to_the_next_conduction_band_eV": 0.59, "hole_mass_mₑ": 3.3, "hole_masses_by_direction_mₑ": {"at 2° from a": 1.2, "at 12° from b": 16, "at 10° from the normal to the ab plane": 37}, "hole_density_of_states_mass_mₑ": 9.0, "effective_density_of_valence_states_at_300_K_per_cm3": 6.8e+20, "valence_top_at": "near k = (−0.02, 0.11, 0.01)", "distance_to_the_next_valence_band_eV": 0.35}, "ground_state": {"method": "r²SCAN+rVV10", "program": "dft", "energy_above_hull_meV_per_atom": 4, "magnetic_order": "none"}, "notes_on_the_results": {"notes": ["The gap of these bands, 1.68 eV, is well under HSE06's with spin–orbit coupling, 2.82, so their edges may be other states than the real ones, or have other shapes.", "The remaining notes are on the crystal's structure and ground state.", "In our tests on crystals of molecules, so narrow a gap in r²SCAN+rVV10 was typically 25 to 40% narrower than HSE06's."], "on_the_method": {"known_error": "We have no test on crystals of molecules or on bands as narrow as its holes', whose masses depend strongly on the functional, and whose real carriers often hop as small polarons."}}, "run_times": {"this_property": ["r²SCAN+rVV10 single point with band energies, 5 runs (9 atoms, 54 k-points): from 7 s (bands at 133 k-points) to 11 s (bands at 320 k-points) on 16 vCPUs (AMD EPYC), summing to 42 s.", "r²SCAN+rVV10 single point with band energies (9 atoms, 54 k-points, bands at 2 k-points): 7 s on 4 vCPUs (AMD EPYC).", "BoltzTraP2, band interpolation and Boltzmann transport (9 atoms, 3 bands, 665 irreducible k-points): 14 s on 4 vCPUs (AMD EPYC).", "Together these used 13 vCPU-minutes."]}}